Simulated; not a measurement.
{"formula": "Y2ZnIn3", "space_group": "Fmmm", "property": "optical response and colour of a metal", "method": {"name": "r²SCAN", "program": "dft", "known_error": "In our tests on 21 metals, its reflectance near 633 nm missed the measured one by 4 percentage points in the median, but by 19 to 28 in copper, TiN and AuAl₂, and in an earlier test by 38 in VN."}, "notes": ["The spectrum is that of independent particles, without local fields or spin–orbit coupling. The free electrons' damping isn't calculated, but taken as 0.1 eV. The transitions between bands are smeared by 0.1 eV, and their lifetimes, which would smooth peaks and dips, are left out.", "A reflectance is a flat surface's at normal incidence, and the colour is that of its mirror reflection in daylight. They and ε are means over polarisations. The film is free-standing and has that mean ε, and the sunlight is AM1.5G. The sphere is far smaller than the wavelength, and a value for a range is a mean over photon energy.", "The lowest plasmon is taken as the first energy at which ε₁ rises through zero with an ε₂ under 2, or under 5 if that zero is sharp. The strongest peak of energy loss can lie far higher. Over 8 eV ε₁ often grazes zero, so the plasmon can be many eV wide, and another zero could have counted. Its energy hasn't been tested against measurement."], "values": {"unscreened_plasma_energy_of_free_electrons_eV": 4.09, "least_unscreened_plasma_energy_over_polarisations_eV": 3.94, "polarisation_of_plasmon_and_onset": "none, as they are those of the mean ε", "lowest_plasmon_eV": 12.66, "interband_onset_eV": null, "reflectance_percent": {"450 nm": 53, "550 nm": 55, "633 nm": 53, "650 nm": 53}, "permittivity_at_633_nm": {"ε1": 4.7, "ε2": 23}, "interband_ε2": {"0.5 eV": 29, "0.75 eV": 24, "1 eV": 21, "1.25 eV": 22, "1.5 eV": 19, "2 eV": 23, "3 eV": 16, "5 eV": 6.8}, "colour_CIELAB": {"L*": 79, "a*": -2, "b*": 1, "C*": 2}, "sunlight_absorbed_by_an_opaque_piece_percent": 45, "daylight_through_a_10_nm_film_percent": 19, "width_of_hyperbolic_range_eV": 0.0, "absorption_of_a_small_sphere_in_water_um2_per_um3": {"400 to 700 nm": 13, "700 to 1350 nm": 5.5}, "mean_interband_ε2_from_800_to_2500_nm": 23}, "structure": {"cell": {"a": 7.282, "b": 9.525, "c": 16.504}, "sites": [["Y", "8f", 0.25, 0.25, 0.25], ["Y", "8g", 0.2503, 0, 0], ["Zn", "8i", 0, 0, 0.167], ["In", "8i", 0, 0, 0.3279], ["In", "16m", 0, 0.2425, 0.086]], "relaxed_in": "r²SCAN", "starting_structure": "a calculated one from the Alexandria database"}, "ground_state": {"method": "r²SCAN", "program": "dft", "energy_above_hull_meV_per_atom": 43, "magnetic_order": "none"}, "notes_on_the_results": {"notes": ["The free electrons' plasma energy is 4.09 eV (4.3 along a, 4.0 along b and 3.9 along c). The mean ε₁ first rises through zero at 1.01 eV, but with an ε₂ of 23 that is too damped to count as a plasmon. The lowest zero that is sharp, or has little loss, is the plasmon at 12.66 eV.", "The mean ε₂ of the transitions between bands is already over 1 at 0.3 eV, the lowest energy that is looked at, so no onset is given. A clear window, in which it stays under 1 just above the plasmon, is looked for only where the plasmon lies under 5 eV.", "At 633 nm, depending on the polarisation, it reflects 49% along a, 55% along b and 55% along c, a contrast of 6 points.", "The absorption of a small sphere of it in water has no strong, clear peak between 0.5 and 5 eV, but rises to 68 μm² per μm³ by 5 eV. The sphere's plasmon needs ε₁ near −3.5 and a small ε₂.", "From 0.86 eV to 1.57 eV, ε₁ is negative for one polarisation and positive for another, and that is the widest of several such stretches. But to count as hyperbolic it has to be larger in size than ε₂ in both, and no such range is 0.05 eV wide. Within that stretch it comes nearest at 1.28 eV, where ε is −10 + 22i along a, 10 + 22i along b and 9.6 + 22i along c."]}, "run_times": {"this_property": ["r²SCAN single point with independent-particle optics (12 atoms, 240 k-points, 120-point k-mesh for the optics, 175 bands, k·p interpolation between the k-points): 3.4 min on 4 vCPUs (Intel Xeon)."]}}